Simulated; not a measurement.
{"material": "amorphous Si₀.₉Be₀.₁O₁.₁₆N₀.₅ on GaN", "family": "amorphous insulators on GaN and silicon carbide", "design": {"channel": "GaN", "host": "Si", "guest": "Be", "share": 0.1, "nitrogen": 0.3}, "what": "one cell of amorphous Si₀.₉Be₀.₁O₁.₁₆N₀.₅", "formula": "Be5N24O55Si43", "method": "Quenched from the melt with the learned potential PET-MAD, which also gave the vibrations, and relaxed with its cell in r²SCAN (our DFT code). The gap with vibrations is from one snapshot, so its difference from the gap at rest is noisy. A gap is at Γ. It passes over one filled level for every 20 anions, and up to as many empty ones that are spread over fewer than ten atoms. The optical permittivity is from r²SCAN in VASP.", "check_against_measurements": {"summary": "Barriers for holes were compared with 18 photoemission values from three groups, mostly of simple oxides on GaN. A change of insulator within one group's values was 0.63 eV off, against 1.03 eV for predicting no change, but among the metal oxides alone it was hardly better than predicting no change. Barriers for electrons failed the same check (1.6 eV off, no better than no change), and oxynitrides, the interface's own dipole and the other properties are unchecked.", "properties": {"barrier for holes": {"bar": "missed, with an error in a change of 0.63 eV, where 0.5 was allowed and predicting no change gives 1.03", "least_change_taken_as_resolved": "0.65 eV"}}, "failed": {"barrier for electrons": "an error in a change of 1.63 eV, against a bar of 0.50 and 1.60 for predicting no change"}}, "known_limit": "Against 12 measured cases on GaN and SiC, ten of this method's conduction edges were within about 0.8 eV, as often high as low. MgO's was about 3 eV too low, and that of an oxide of Al and Ti 1.5 eV too high. So a change in the barrier for electrons between insulators was no better than predicting none.", "caveats": ["By our own rule, a cell is partly crystallised if its cations' strongest Bragg peak is over half a perfect crystal's. Glassy ones have 0.15 to 0.4 of it, and some lie between.", "The hybrid's gaps of these glasses can miss those of real films by about 2 eV either way. Silica's is 9.9 eV against a measured 8.9 (Afanas'ev and Stesmans, 2000), and MgO's barriers on GaN are 2.3 eV for holes and 0.1 for electrons, against a measured 1.2 and 2.8 (Supardan and colleagues, 2019)."], "quench_ps": 14.1, "partly_crystallised": false, "density_g_cm3": 2.523, "optical_permittivity_zz": 2.715, "gap_ev": {"r2scan": 4.973, "hse06": 5.975, "dielectric_dependent_pbe0": 7.872, "dielectric_dependent_pbe0_with_vibrations": 6.86}, "cations": {"Be": {"anions_around": 3.2, "median_bond_angstrom": 1.581}, "Si": {"anions_around": 4.0, "median_bond_angstrom": 1.652}}, "largest_force_left_ev_angstrom": 0.04, "structure_from_learned_potential": {"lattice_angstrom": [[11.756, 0.0, 0.0], [0.0, 11.756, 0.0], [0.0, 0.0, 11.756]], "sites_fractional": [["O", 0.5523, 0.8668, 0.3675], ["O", 0.7721, 0.6085, 0.0378], ["Be", 0.6244, 0.6476, 0.557], ["O", 0.6347, 0.7724, 0.9868], ["O", 0.7395, 0.4096, 0.9455], ["Si", 0.2794, 0.877, 0.6671], ["N", 0.3059, 0.2008, 0.5442], ["O", 0.3491, 0.7306, 0.9272], ["N", 0.7239, 0.4696, 0.2388], ["Si", 0.8477, 0.1765, 0.4446], ["N", 0.4675, 0.6792, 0.1234], ["Si", 0.8362, 0.5054, 0.9677], ["O", 0.5304, 0.6515, 0.7845], ["Si", 0.077, 0.7551, 0.7954], ["O", 0.7977, 0.1118, 0.1332], ["Be", 0.2027, 0.9812, 0.0892], ["O", 0.9937, 0.2357, 0.6945], ["Si", 0.307, 0.1483, 0.6791], ["Si", 0.6506, 0.7742, 0.335], ["O", 0.4713, 0.0739, 0.4306], ["Si", 0.4707, 0.0286, 0.8586], ["Be", 0.4326, 0.9916, 0.1401], ["Si", 0.1295, 0.7297, 0.0411], ["Si", 0.2765, 0.3305, 0.4743], ["O", 0.0855, 0.6861, 0.9152], ["O", 0.8942, 0.9288, 0.1681], ["Si", 0.2427, 0.9375, 0.2849], ["Si", 0.8166, 0.3836, 0.3248], ["N", 0.911, 0.4706, 0.0854], ["Si", 0.0034, 0.3858, 0.1556], ["Si", 0.2658, 0.734, 0.45], ["O", 0.3744, 0.653, 0.4516], ["O", 0.6313, 0.649, 0.4017], ["O", 0.8701, 0.043, 0.7544], ["O", 0.6252, 0.2255, 0.129], ["N", 0.2032, 0.8237, 0.7772], ["O", 0.9867, 0.8591, 0.8081], ["O", 0.6119, 0.7841, 0.6256], ["Si", 0.4781, 0.2801, 0.8246], ["Si", 0.0468, 0.6431, 0.5485], ["N", 0.339, 0.4999, 0.0228], ["O", 0.8337, 0.8678, 0.5923], ["O", 0.304, 0.4782, 0.2559], ["N", 0.7584, 0.4574, 0.4455], ["Si", 0.5422, 0.5185, 0.7243], ["Si", 0.3533, 0.144, 0.4155], ["N", 0.0422, 0.6453, 0.6933], ["O", 0.9029, 0.5317, 0.8481], ["O", 0.6686, 0.4596, 0.7474], ["N", 0.3513, 0.2776, 0.3561], ["N", 0.7717, 0.239, 0.3308], ["N", 0.7671, 0.8163, 0.7923], ["O", 0.3387, 0.441, 0.5293], ["Si", 0.8555, 0.1717, 0.7172], ["Si", 0.005, 0.8633, 0.2093], ["O", 0.4047, 0.8243, 0.6841], ["O", 0.1867, 0.8605, 0.0054], ["O", 0.4567, 0.3487, 0.1574], ["O", 0.3508, 0.9634, 0.8947], ["O", 0.6707, 0.9937, 0.4972], ["N", 0.7904, 0.9495, 0.9501], ["Si", 0.6782, 0.8653, 0.9009], ["N", 0.8088, 0.2135, 0.5884], ["Si", 0.5616, 0.7791, 0.1055], ["Si", 0.8563, 0.0124, 0.0633], ["Si", 0.0609, 0.1643, 0.0251], ["O", 0.1164, 0.9468, 0.2184], ["Si", 0.9872, 0.5111, 0.7419], ["O", 0.4268, 0.1204, 0.1472], ["N", 0.5296, 0.5532, 0.5867], ["Be", 0.0409, 0.3439, 0.387], ["O", 0.087, 0.4202, 0.7735], ["O", 0.2657, 0.0449, 0.3665], ["N", 0.9308, 0.6332, 0.4714], ["O", 0.8207, 0.2716, 0.8045], ["N", 0.2237, 0.6535, 0.1109], ["N", 0.4232, 0.151, 0.7722], ["O", 0.2385, 0.8277, 0.5477], ["Si", 0.6436, 0.5092, 0.3571], ["O", 0.9976, 0.8066, 0.3348], ["Si", 0.83, 0.5413, 0.5396], ["Si", 0.8646, 0.9208, 0.8248], ["Si", 0.2811, 0.8453, 0.9002], ["Si", 0.8907, 0.7232, 0.3613], ["O", 0.151, 0.3715, 0.4465], ["N", 0.9575, 0.4005, 0.2918], ["O", 0.8642, 0.6496, 0.2501], ["Si", 0.5066, 0.1913, 0.0658], ["Si", 0.2428, 0.5084, 0.1332], ["O", 0.1568, 0.6486, 0.4738], ["Si", 0.7528, 0.7718, 0.6572], ["O", 0.4551, 0.2905, 0.9662], ["O", 0.1768, 0.1, 0.0493], ["Si", 0.7062, 0.1627, 0.2207], ["O", 0.6621, 0.7547, 0.2027], ["O", 0.2754, 0.0137, 0.6669], ["O", 0.0211, 0.7658, 0.1146], ["Si", 0.3632, 0.6444, 0.0414], ["Si", 0.5234, 0.7867, 0.7385], ["O", 0.5261, 0.911, 0.1156], ["Si", 0.7931, 0.9318, 0.476], ["O", 0.8711, 0.0384, 0.4342], ["N", 0.9223, 0.4526, 0.6211], ["Si", 0.5797, 0.0012, 0.3931], ["O", 0.9674, 0.0643, 0.0005], ["O", 0.1305, 0.4313, 0.1294], ["Si", 0.4091, 0.3881, 0.2787], ["O", 0.4578, 0.41, 0.772], ["Si", 0.0963, 0.2827, 0.7859], ["O", 0.2126, 0.229, 0.7435], ["O", 0.3103, 0.9454, 0.1666], ["O", 0.0642, 0.2416, 0.9092], ["Si", 0.9277, 0.3092, 0.5827], ["N", 0.5045, 0.4658, 0.3662], ["N", 0.7549, 0.6373, 0.6113], ["Si", 0.8139, 0.556, 0.1616], ["Be", 0.4213, 0.3983, 0.0435], ["O", 0.5345, 0.0944, 0.9609], ["O", 0.0114, 0.2508, 0.1202], ["O", 0.6131, 0.258, 0.819], ["Si", 0.4351, 0.5284, 0.4841], ["O", 0.6414, 0.0587, 0.2855], ["N", 0.7803, 0.8165, 0.3872], ["N", 0.9676, 0.2564, 0.4588], ["N", 0.5581, 0.9093, 0.8222], ["O", 0.2551, 0.812, 0.3382], ["Si", 0.71, 0.3529, 0.8255]]}, "structure_after_r2scan": {"lattice_angstrom": [[12.209, 0.139, -0.21], [0.139, 11.173, -0.105], [-0.21, -0.105, 11.917]], "sites_fractional": [["O", 0.5553, 0.8679, 0.364], ["O", 0.768, 0.6161, 0.0338], ["Be", 0.6222, 0.6475, 0.5533], ["O", 0.6402, 0.7919, 0.9964], ["O", 0.7406, 0.4125, 0.9384], ["Si", 0.2784, 0.8756, 0.6679], ["N", 0.3143, 0.2055, 0.5484], ["O", 0.3425, 0.7183, 0.9163], ["N", 0.7221, 0.4698, 0.2375], ["Si", 0.8548, 0.173, 0.4423], ["N", 0.4899, 0.627, 0.0709], ["Si", 0.8346, 0.5091, 0.9655], ["O", 0.539, 0.6552, 0.7826], ["Si", 0.0812, 0.7564, 0.7988], ["O", 0.7992, 0.1198, 0.1299], ["Be", 0.2212, 0.9883, 0.0771], ["O", 0.9955, 0.2319, 0.6962], ["Si", 0.3094, 0.1564, 0.6831], ["Si", 0.6482, 0.7687, 0.331], ["O", 0.4804, 0.0842, 0.4234], ["Si", 0.4702, 0.03, 0.8653], ["Be", 0.4215, 0.9766, 0.1503], ["Si", 0.144, 0.7384, 0.042], ["Si", 0.2745, 0.3347, 0.4725], ["O", 0.0988, 0.6869, 0.9181], ["O", 0.8967, 0.9252, 0.1663], ["Si", 0.231, 0.9382, 0.2908], ["Si", 0.8201, 0.3845, 0.3218], ["N", 0.901, 0.4687, 0.086], ["Si", 0.0026, 0.401, 0.1618], ["Si", 0.2546, 0.7283, 0.4506], ["O", 0.3686, 0.6554, 0.4479], ["O", 0.6252, 0.6462, 0.4045], ["O", 0.8746, 0.0383, 0.7547], ["O", 0.6225, 0.2283, 0.1381], ["N", 0.2008, 0.8266, 0.7735], ["O", 0.9848, 0.8555, 0.8197], ["O", 0.6075, 0.7922, 0.6253], ["Si", 0.4861, 0.2833, 0.831], ["Si", 0.0422, 0.636, 0.551], ["N", 0.3133, 0.4813, 0.0209], ["O", 0.8219, 0.8702, 0.593], ["O", 0.3073, 0.4813, 0.2536], ["N", 0.7607, 0.456, 0.4411], ["Si", 0.5457, 0.5193, 0.72], ["Si", 0.358, 0.1423, 0.4218], ["N", 0.0383, 0.6486, 0.6951], ["O", 0.9003, 0.5382, 0.8504], ["O", 0.6676, 0.4542, 0.7386], ["N", 0.3443, 0.2766, 0.3565], ["N", 0.7787, 0.2347, 0.33], ["N", 0.7643, 0.8174, 0.7929], ["O", 0.3401, 0.4477, 0.5244], ["Si", 0.861, 0.1698, 0.712], ["Si", 0.0088, 0.868, 0.2163], ["O", 0.4016, 0.8222, 0.6887], ["O", 0.1954, 0.8708, 0.9981], ["O", 0.4469, 0.3356, 0.1579], ["O", 0.3556, 0.9616, 0.8947], ["O", 0.6747, 0.0062, 0.4899], ["N", 0.7959, 0.9554, 0.9496], ["Si", 0.6812, 0.8729, 0.9014], ["N", 0.8203, 0.2112, 0.5829], ["Si", 0.5573, 0.7515, 0.0938], ["Si", 0.8627, 0.0159, 0.0645], ["Si", 0.066, 0.1681, 0.0255], ["O", 0.1051, 0.9639, 0.2425], ["Si", 0.9809, 0.5164, 0.746], ["O", 0.4321, 0.1106, 0.1514], ["N", 0.5292, 0.554, 0.584], ["Be", 0.0402, 0.3437, 0.3885], ["O", 0.0809, 0.4251, 0.781], ["O", 0.2746, 0.0362, 0.3811], ["N", 0.9274, 0.6348, 0.4722], ["O", 0.8199, 0.2706, 0.7982], ["N", 0.2455, 0.6682, 0.1101], ["N", 0.422, 0.1556, 0.7791], ["O", 0.2388, 0.8301, 0.5468], ["Si", 0.6422, 0.502, 0.3551], ["O", 0.9918, 0.8058, 0.3362], ["Si", 0.8292, 0.5439, 0.5366], ["Si", 0.8646, 0.9173, 0.8293], ["Si", 0.2823, 0.8437, 0.8941], ["Si", 0.8885, 0.7225, 0.3575], ["O", 0.15, 0.3728, 0.4471], ["N", 0.9551, 0.4025, 0.2938], ["O", 0.863, 0.6503, 0.2436], ["Si", 0.5041, 0.1953, 0.0787], ["Si", 0.239, 0.5163, 0.1367], ["O", 0.1509, 0.6429, 0.4833], ["Si", 0.7445, 0.776, 0.6576], ["O", 0.4674, 0.2986, 0.9692], ["O", 0.1834, 0.1089, 0.0464], ["Si", 0.7103, 0.1609, 0.2199], ["O", 0.6464, 0.7278, 0.2032], ["O", 0.2749, 0.0182, 0.6712], ["O", 0.0439, 0.7719, 0.1202], ["Si", 0.3625, 0.6263, 0.0252], ["Si", 0.5242, 0.7929, 0.7351], ["O", 0.4912, 0.8727, 0.123], ["Si", 0.7889, 0.9308, 0.4739], ["O", 0.8749, 0.028, 0.4332], ["N", 0.9248, 0.4561, 0.6205], ["Si", 0.5849, 0.0078, 0.3862], ["O", 0.974, 0.0649, 0.0129], ["O", 0.1157, 0.4727, 0.1505], ["Si", 0.4058, 0.3825, 0.2793], ["O", 0.465, 0.4157, 0.7735], ["Si", 0.0967, 0.2815, 0.7875], ["O", 0.2116, 0.237, 0.7421], ["O", 0.2973, 0.9476, 0.177], ["O", 0.0625, 0.2344, 0.9044], ["Si", 0.9347, 0.3064, 0.5816], ["N", 0.5054, 0.4597, 0.3642], ["N", 0.7494, 0.637, 0.6072], ["Si", 0.8025, 0.558, 0.1569], ["Be", 0.4149, 0.3991, 0.0458], ["O", 0.5314, 0.0912, 0.9724], ["O", 0.0309, 0.2642, 0.1198], ["O", 0.6158, 0.2511, 0.8237], ["Si", 0.437, 0.5295, 0.4808], ["O", 0.6473, 0.0518, 0.2778], ["N", 0.7748, 0.8132, 0.3809], ["N", 0.9718, 0.2535, 0.4585], ["N", 0.5603, 0.9146, 0.8219], ["O", 0.2353, 0.803, 0.3376], ["Si", 0.7094, 0.3487, 0.8217]]}, "run_times": ["r²SCAN and HSE06 on the channel's crystal in our DFT code (4 atoms): 11 s on 16 vCPUs (Intel Xeon).", "melt, quench and vibrations of the glass with PET-MAD, 6 runs (127 atoms): 2,268 to 2,309 s each on 4 vCPUs (AMD EPYC).", "r²SCAN relaxation of the glass in our DFT code, 6 runs (127 atoms): 237 to 465 s each on 16 vCPUs (Intel Xeon).", "levels of the glass in our DFT code, once with HSE06 and twice with dielectric-dependent PBE0, 6 runs (127 atoms): 302 to 449 s each on 16 vCPUs (Intel Xeon).", "melt and quench of the insulator on the channel with PET-MAD, 10 runs (306 atoms): 873 to 1,960 s each on 16 vCPUs (AMD EPYC, Intel Xeon).", "r²SCAN relaxation of the stack in our DFT code, 10 runs (396 atoms): 443 to 1,094 s each on 16 vCPUs (Intel Xeon)."]}